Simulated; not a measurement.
{"formula": "Cs3Cd2MnBr9", "space_group": "P-3m1", "property": "relaxed structure and formation energy", "method": {"name": "r²SCAN+U+rVV10 (U = 1.7 eV on Mn)", "program": "dft", "known_error": "On oxides and halides with a U in our tests, it missed measured formation enthalpies by 0.03 eV per atom and volumes by 2% on average. Its competing phases and elements may have used any of our builds. Put on one zero, their energies agreed within 0.13 meV per atom in nine of ten, but about one magnetic run in fifty ended in another state."}, "notes": ["A learned potential took the relaxation's first steps, and DFT finished it. No distortion of lower symmetry was looked for, except any that an order of spins or orbitals brings, so the crystal may be unstable against one.", "The hull is built from a list of measured and predicted phases of these elements, in the same method. Most of those were relaxed by a learned potential and then loosely by DFT, which in a few left the potential's cell as it was.", "The energies of the metals with a U, and of O₂, F₂ and Cl₂, each have a shift that is fitted to measured formation enthalpies.", "A label such as Cs1 counts that element's sites, in the structure's order.", "The formation energy is relative to bcc Cs, hcp Cd, Mn's fitted energy and solid Br₂.", "Our list of phases has no other structure of this formula, so none was compared.", "Its gap is called direct or indirect in the zone of the magnetic cell, which is twice as large as the crystal's primitive cell and folds its bands.", "In our tests on five chlorides and bromides, the gap in r²SCAN with a U was up to 1.5 eV too narrow.", "r²SCAN+U+rVV10 can choose the wrong magnetic order, or give one to a crystal that really has none."], "structure": {"cell": {"a": 7.709, "c": 9.443}, "sites": [["Cs", "1a", 0, 0, 0], ["Cs", "2d", "1/3", "2/3", 0.3328], ["Cd", "2d", "1/3", "2/3", 0.8293], ["Mn", "1b", 0, 0, 0.5], ["Br", "3e", 0.5, 0, 0], ["Br", "6i", 0.164, 0.836, 0.6632]], "relaxed_in": "r²SCAN+U+rVV10 (U = 1.7 eV on Mn)", "before_relaxation": {"source": "a calculated one from the Alexandria database", "space_group": "P-3m1", "cell": {"a": 7.85, "c": 9.615}, "sites": [["Cs", "1a", 0, 0, 0], ["Cs", "2d", "1/3", "2/3", 0.332], ["Cd", "2d", "1/3", "2/3", 0.8273], ["Mn", "1b", 0, 0, 0.5], ["Br", "3e", 0.5, 0, 0], ["Br", "6i", 0.1625, 0.8375, 0.6612]]}}, "values": {"formation_energy_eV_per_atom": -1.526, "energy_above_hull_meV_per_atom": 20, "band_gap_eV": 1.56, "gap_is_direct": false, "least_direct_gap_eV": 1.82, "density_g_per_cm3": 4.77, "volume_Å3_per_atom": 32.4, "magnetic_order": "antiferromagnetic", "kind_of_order_is_decided_in_this_method": true, "net_moment_μB_per_formula_unit": 0.0, "dimensions_of_bonding": 3, "is_polar": false, "nearest_neighbours_Å": {"Mn–Br": 2.68, "Cd–Br": 2.75, "Cs–Br": 3.85}, "neighbours": {"Cs1": "12 Br (6 at 3.85 and 6 at 3.86 Å) [CsBr₁₂ cuboctahedron]", "Cs2": "12 Br (6 at 3.85 and 6 at 3.86 Å) [CsBr₁₂ cuboctahedron]", "Cd": "6 Br at 2.75 Å [CdBr₆ octahedron]", "Mn": "6 Br at 2.68 Å [MnBr₆ octahedron]", "Br1": "2 Cd at 2.75 Å (180° apart) and 4 Cs at 3.85 Å", "Br2": "1 Mn at 2.68 Å, 1 Cd at 2.75 Å (Mn–Br–Cd 180°) and 4 Cs (1 at 3.85 and 3 at 3.86 Å)"}, "lowest_mixture_of_other_formulas": [{"formula": "CsCdBr3", "space_group": "P6_3/mmc", "share_of_atoms": 0.667, "formation_energy_eV_per_atom": -1.498, "structure_is_from": "the Materials Project"}, {"formula": "CsMnBr3", "space_group": "P6_3/mmc", "share_of_atoms": 0.333, "formation_energy_eV_per_atom": -1.643, "structure_is_from": "the Materials Project"}], "energy_above_that_mixture_meV_per_atom": 20}, "notes_on_the_results": {"notes": ["Through its 6 Br, Cd shares corners with 3 Cd (Cd–Br–Cd 180°) and 3 Mn. Through its 6 Br, Mn shares corners with 6 Cd. That count leaves out Cs.", "Occupations of the d shells' natural orbitals, out of 1 for each spin, with U = 1.7 eV on Mn: Mn, majority 1.00 × 3, 0.99 × 2 and minority 0.10 × 2, 0.03 × 3."]}, "run_times": {"relaxation_and_ground_state": ["The learned potential PET-OMat, first guess at the structure, which DFT may not use (15 atoms): 7 s on 4 vCPUs (Intel Xeon).", "r²SCAN+U+rVV10 single point, 4 runs (15 atoms, spin-polarised): from 24 s (36 k-points, light settings) to 33 s (48 k-points, light settings) on 4 vCPUs (Intel Xeon), summing to 1.8 min.", "r²SCAN+U+rVV10 single point, 6 runs (spin-polarised): from 10 s (30 atoms, 24 k-points, light settings) to 95 s (30 atoms, 72 k-points) on 16 vCPUs, summing to 3.1 min.", "r²SCAN+U+rVV10 relaxation (15 atoms, 18 k-points, spin-polarised, 5 steps): 18 s on 16 vCPUs (Intel Xeon).", "r²SCAN+U+rVV10 single point with band energies, 2 runs (30 atoms, 72 k-points, spin-polarised): 1.8 min (bands at 20 k-points) and 1.9 min (bands at 40 k-points) on 16 vCPUs (Intel Xeon).", "Together these used 2.0 vCPU-hours."]}}